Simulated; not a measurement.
{"formula": "Mg5CdO6", "space_group": "C2/m", "property": "spin–orbit splittings at the band edges", "method": {"name": "r²SCAN with spin–orbit coupling", "program": "dft", "known_error": "In our tests on 11 semiconductors with no atom heavier than tellurium, r²SCAN's split-off energies were typically 5% under the measured ones (in Carrier and Wei, arXiv:cond-mat/0403409), while its gaps are usually too narrow, and its spin splittings have had only one test against measurement (Sakano et al., arXiv:1205.3005)."}, "notes": ["The bands, and so the gap, were made self-consistent with spin–orbit coupling, with no atom moved.", "The crystal has an inversion, which with time reversal keeps every level twofold, so no band's spins are split.", "Coordinates of k are in the reciprocal axes of the conventional cell.", "The remaining notes are on the crystal's structure and ground state.", "The gap in r²SCAN is typically 20 to 30% too narrow, by our tests."], "structure": {"cell": {"a": 5.284, "b": 9.145, "c": 5.275, "beta": 109.63}, "sites": [["Mg", "2a", 0, 0, 0], ["Mg", "4g", 0, 0.3331, 0], ["Mg", "4h", 0, 0.1675, 0.5], ["Cd", "2d", 0, 0.5, 0.5], ["O", "4i", 0.2371, 0, 0.7657], ["O", "8j", 0.2373, 0.1761, 0.2434]], "relaxed_in": "r²SCAN", "starting_structure": "a calculated one from the Alexandria database"}, "values": {"r²SCAN_gap_without_the_coupling_eV": 3.66, "r²SCAN_gap_with_the_coupling_eV": 3.66, "valence_top_at": "zone-boundary point k = (0, 1, 0)", "conduction_bottom_at": "Γ", "valence_spin_splitting_meV": 0, "valence_spin_splitting_coefficient_α_eV_Å": 0, "conduction_spin_splitting_meV": 0, "conduction_spin_splitting_coefficient_α_eV_Å": 0}, "ground_state": {"method": "r²SCAN", "program": "dft", "energy_above_hull_meV_per_atom": 55, "magnetic_order": "none"}, "notes_on_the_results": {"notes": ["Without the coupling, neither edge is a threefold level that lies clear of the other bands, so no split-off energy is given."]}, "run_times": {"this_property": ["r²SCAN+SOC single point with band energies (12 atoms, 100 k-points, with a search for the band edges over many further k-points): 9 s on 16 vCPUs (AMD EPYC)."]}}